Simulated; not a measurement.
{"formula": "ZnFeF5", "space_group": "P-1", "property": "Bader charges", "method": {"name": "r²SCAN+U (U = 2.5 eV on Fe), with Bader's analysis of the density", "program": "our DFT code", "known_error": "In our tests on over 100 crystals, our DFT code's and VASP's mean charges of an element differed by 0.01 e in the median, and by about 0.3 e at most, in perchlorates, where our DFT code's match a calculation with all the electrons."}, "notes": ["A Bader charge is not an oxidation state: in a salt it's usually smaller, and in an alloy it also counts how the atoms share the space.", "Our own script averages the atoms' charges, and gives any maximum of the density on a bond between two like atoms of a non-metal or metalloid to those atoms.", "The remaining notes are on the crystal's structure and ground state.", "In our tests on five chlorides and bromides, the gap in r²SCAN with a U was up to 1.5 eV too narrow. We have tested no fluoride, whose gap may be several eV too narrow.", "r²SCAN+U can choose the wrong magnetic order, or give one to a crystal that really has none."], "values": {"mean_charges_e": {"Zn": 1.56, "Fe": 2.17, "F": -0.75}, "mean_basin_volumes_Å3": {"Zn": 9.1, "Fe": 7.2, "F": 14.3}}, "structure": {"cell": {"a": 5.16, "b": 5.328, "c": 7.299, "alpha": 109.25, "beta": 97.06, "gamma": 107.26}, "sites": [["Zn", "2i", 0.4742, 0.2491, 0.7659], ["Fe", "1a", 0, 0, 0], ["Fe", "1g", 0, 0.5, 0.5], ["F", "2i", 0.1011, 0.8508, 0.7452], ["F", "2i", 0.1779, 0.3367, 0.6488], ["F", "2i", 0.2852, 0.9095, 0.1294], ["F", "2i", 0.2879, 0.3481, 0.0332], ["F", "2i", 0.3417, 0.7009, 0.4502]], "relaxed_in": "r²SCAN+U (U = 2.5 eV on Fe)", "starting_structure": "a calculated one from the Materials Project"}, "ground_state": {"method": "r²SCAN+U", "program": "our DFT code", "energy_above_hull_meV_per_atom": 54, "magnetic_order": "antiferromagnetic"}, "notes_on_the_results": {"notes": ["The remaining notes are on the crystal's structure and ground state.", "The crystal's relaxation began in space group C2/c with 14 atoms in the primitive cell, and didn't keep that symmetry."]}, "run_times": {"this_property": ["Our DFT code, r²SCAN+U single point with Bader charges (28 atoms, 120 k-points, spin-polarised): 65 s on 16 vCPUs (AMD EPYC)."]}}